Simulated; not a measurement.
{"material": "amorphous SnO₂", "defect": "Ni in place of Sn", "method": "These results are calculated by density functional theory, in the hybrid HSE06 unless a key names another functional. The film is modelled by 6 periodic cells, with no surface, which were chosen from 8 for a low energy and a wide gap. First the learned potential PET-MAD-S 1.6 quenched them from the melt at about 60 K/ps, with springs to keep hot anions from pairing. r²SCAN then aged each by keeping whichever of over 100 local disturbances lowered it, and r²SCAN+rVV10 relaxed it to zero stress. Plain r²SCAN then relaxed its atoms once more. Each site is a random Sn atom of a cell. The film only relaxes about the defect, and isn't melted or annealed with it, so an impurity that was there during growth may be bonded otherwise. Our plane-wave PAW DFT code relaxed each charge at fixed volume and spin, first in r²SCAN (500 eV) from distorted starts and from the neighbouring charges' structures, and then in HSE06 (450 eV) from the best of those, at the k-point (¼, ¼, ¼), with Γ too for the band edges. Spin–orbit coupling and zero-point motion are left out. Charged cells have Kumagai and Oba's correction, and vertical levels that of Gake et al., both in our own code, with the film's dielectric constants from perturbation theory in r²SCAN, at Γ in one to three of its cells.", "known_error": "In our tests, mostly on vacancies, H and main-group guests in oxides and nitrides, a site's thermodynamic level in HSE06 moved by 0.05 eV in VASP at the same structures (root mean square), by 0.2 in a cell four times as large, and by 0.2 with 60% more starts, which moved a mean of six sites by 0.1. Most hardly moved, and a few by 1 eV or more. Those starts moved HSE06's vertical levels by 0.4 eV, and formation energies in both HSE06 and r²SCAN by 0.2, apart from two sites in Si₃N₄. Where we compared them, HSE06's gaps of such cells lay from about 1.5 eV under measured ones (SiO₂ and AlN) to about 1 over (Nb₂O₅), so whether a level near an edge is in a real film's gap isn't settled.", "check_against_measurements": "In HSE06, eleven vertical levels in amorphous oxides were 0.9 eV from measured absorption, photoemission and detrapping energies (root mean square), which misses our bar of 0.6, though an absorption also has the attraction that these leave out. The error in a change was 1.2 eV, against 2.1 for predicting none. HSE06's thermodynamic levels in two silicate glasses failed against redox potentials in melts: under 80% of pairs were in order, and changes were worse than predicting none. A melt compensates each charge and these cells don't, and the errors follow the defect's charge, by about 1 eV for each unit.", "definitions": "A level is the Fermi level at which two relaxed charges are equal in energy, whatever barrier lies between them. A vertical level keeps the atoms of its first charge, and has no attraction between electron and hole. Each method's edges are its own highest filled and lowest empty levels of the same cell with nothing added. They can be tail states, and they and the film's own traps can lie on the miscoordinated atoms that a fast quench leaves. U is the level at which a charge gains an electron less that at which it loses one. It is given only at sites where every carrier is on or beside the defect, and the spin on the Ni changes in both steps with no bond between anions made or broken, so its mean needn't be the difference of the mean levels. A carrier counts as spread if under about half of it lies in a sphere of 15 atoms' volume. So small a cell can't hold a shallow, hydrogen-like state. A state with no unpaired electron is spin-restricted. Each method has its own state of each charge, which is the lowest that it found, except that one with a spread carrier has to be 0.7 eV lower to count, and one with a carrier trapped elsewhere 0.5 eV. Charges that weren't tried can be lower, as the film itself can trap further carriers. A bond is any contact within 0.45 Å of the covalent radii's sum that no third atom bridges at over 80°. Formation energies have the Fermi level at the method's own valence edge, and exchange atoms with fcc Ni and grey Sn. They leave out what the glass itself gained, where undoing the defect shows a gain. If the Ni held all the change, its formal valence would be the charge plus 4. An atom's spin or share is that in its Voronoi cell.", "charges_tried": ["+1", "0", "−1", "−2", "−3"], "site": "4 of 6", "place_angstrom": [3.26, 0.17, 8.91], "bonds_of_the_Sn_that_was_there_in_r2scan": "O at 2.03, O at 2.08, O at 2.08, O at 2.09, O at 2.12, O at 2.17 Å", "the_host_cells_atoms_by_number_of_bonds_in_r2scan": {"O": {"2": 5, "3": 63, "4": 2}, "Sn": {"5": 5, "6": 28, "7": 2}}, "structure_before_relaxing_made_from_the_r2scan_host": {"lattice_angstrom": [[11.402, 0.117, -0.238], [0.113, 10.797, -0.205], [-0.235, -0.208, 10.659]], "positions_angstrom": {"O1": [2.22, 2.74, 1.47], "O2": [10.14, 9.42, 7.21], "O3": [3.36, 10.48, 5.67], "O4": [4.82, 5.14, 2.69], "O5": [4.59, 1.64, 4.82], "O6": [10.45, 1.57, 7.45], "O7": [7.07, 0.49, 0.12], "O8": [5.17, 8.5, 3.96], "O9": [1.44, 6.41, 10.57], "O10": [8.91, 8.32, 10.08], "O11": [3.49, 7.62, 2.02], "O12": [1.9, 9.0, 4.28], "O13": [7.4, 3.14, 1.18], "O14": [3.77, 1.87, 7.65], "O15": [5.37, 4.97, 5.31], "O16": [0.15, 0.41, 1.94], "O17": [3.04, 10.52, -0.05], "O18": [6.83, 8.38, 1.45], "O19": [1.16, 1.47, 4.65], "O20": [9.75, 6.86, 6.24], "O21": [1.24, 2.93, 6.63], "O22": [5.2, -0.11, 2.29], "O23": [4.04, 1.62, 10.19], "O24": [9.22, 9.83, 1.95], "O25": [0.78, 7.86, 6.42], "O26": [7.32, 1.51, 8.49], "O27": [4.08, 4.76, 0.13], "O28": [5.25, 10.15, 8.38], "O29": [9.71, 6.1, 0.91], "O30": [0.21, 1.46, 10.11], "O31": [10.88, 10.2, 4.36], "O32": [9.63, 2.24, 1.26], "O33": [7.23, 6.4, 6.62], "O34": [8.12, 0.89, 6.21], "O35": [3.98, 7.84, 10.3], "O36": [1.44, 0.55, 8.09], "O37": [11.1, 7.4, 3.46], "O38": [4.69, 7.66, 6.62], "O39": [7.44, 8.8, 7.42], "O40": [0.36, 9.16, 9.96], "O41": [5.99, 3.77, 9.64], "O42": [0.21, 4.2, 0.44], "O43": [2.89, 9.01, 8.07], "O44": [4.55, 4.91, 7.85], "O45": [6.12, 10.11, 5.53], "O46": [9.46, 0.08, 9.95], "O47": [8.53, 8.98, 4.76], "O48": [6.99, 6.7, 4.02], "O49": [4.88, 2.65, 2.16], "O50": [3.11, 3.71, 5.02], "O51": [2.17, 5.82, 7.39], "O52": [9.02, 3.25, 9.31], "O53": [7.16, 3.84, 6.95], "O54": [2.89, 0.24, 3.04], "O55": [7.54, 0.88, 3.23], "O56": [1.36, 5.55, 2.45], "O57": [0.16, 5.04, 5.16], "O58": [2.07, 3.61, 9.36], "O59": [10.77, 6.77, 8.64], "O60": [11.27, 3.57, 2.83], "O61": [9.79, 1.86, 4.08], "O62": [2.92, 6.83, 4.86], "O63": [10.98, 4.37, 7.98], "O64": [6.67, 5.95, 1.2], "O65": [8.96, 4.8, 3.41], "O66": [6.96, 3.39, 4.07], "O67": [8.33, 5.88, 9.1], "O68": [6.23, 6.97, 9.26], "O69": [9.41, 3.76, 5.83], "O70": [1.0, 8.77, 1.81], "Sn71": [8.86, 0.12, 4.51], "Sn72": [2.14, 4.84, 0.61], "Sn73": [2.79, 1.8, 5.85], "Sn74": [1.85, 7.33, 3.16], "Sn75": [6.54, 5.22, 8.24], "Sn76": [3.58, 5.39, 6.1], "Sn77": [9.15, 7.83, 8.05], "Sn78": [2.14, 8.26, 10.86], "Sn79": [5.74, 4.19, 1.05], "Sn80": [10.49, 8.4, 5.16], "Sn81": [8.48, 2.84, 2.86], "Sn82": [4.77, 8.16, 8.59], "Sn83": [5.46, 7.08, 2.52], "Sn84": [7.95, 7.13, 0.25], "Sn85": [10.74, 5.54, 2.77], "Sn86": [0.23, 2.34, 1.35], "Sn87": [2.69, 8.52, 6.11], "Sn88": [0.23, 5.89, 7.07], "Sn89": [6.62, 8.07, 5.49], "Sn90": [11.21, 3.16, 4.88], "Sn91": [10.58, 9.77, 0.51], "Sn92": [3.67, 1.19, 1.41], "Sn93": [4.03, 3.37, 9.06], "Sn94": [10.11, 5.09, 9.69], "Sn95": [1.11, 10.56, 3.38], "Sn96": [7.62, 4.99, 5.15], "Sn97": [8.7, 2.59, 7.31], "Sn98": [7.24, 10.33, 1.57], "Sn99": [11.01, -0.07, 8.61], "Sn100": [0.64, 2.56, 8.49], "Sn101": [4.91, 3.5, 4.0], "Sn102": [6.89, 10.73, 7.26], "Sn103": [8.13, 1.72, 10.36], "Sn104": [4.68, 10.48, 4.02], "Ni105": [3.26, 0.17, 8.91]}}, "gap_in_hse06_ev": 2.2, "gap_in_r2scan_ev": 1.12, "levels": [{"charges": "+1/0", "above_valence_edge_in_hse06_ev": 1.12, "below_conduction_edge_in_hse06_ev": 1.07, "above_valence_edge_in_r2scan_ev": 0.84}, {"charges": "0/−1", "above_valence_edge_in_hse06_ev": 1.79, "below_conduction_edge_in_hse06_ev": 0.41, "above_valence_edge_in_r2scan_ev": 0.41}, {"charges": "−1/−2", "above_valence_edge_in_hse06_ev": 1.45, "below_conduction_edge_in_hse06_ev": 0.74, "above_valence_edge_in_r2scan_ev": 1.12}, {"charges": "−2/−3", "above_valence_edge_in_hse06_ev": null, "below_conduction_edge_in_hse06_ev": null, "notes_on_hse06": ["Here there is no value, as a carrier is spread over the cell at charge −3."]}, {"charges": "0/−2", "above_valence_edge_in_hse06_ev": 1.62, "below_conduction_edge_in_hse06_ev": 0.58, "above_valence_edge_in_r2scan_ev": 0.76}], "vertical_levels": [{"from_charge": "+1", "to_charge": "0", "above_valence_edge_in_hse06_ev": 2.31, "below_conduction_edge_in_hse06_ev": -0.12, "notes_on_hse06": ["Here it lies within the conduction band."]}, {"from_charge": "0", "to_charge": "+1", "above_valence_edge_in_hse06_ev": 0.08, "below_conduction_edge_in_hse06_ev": 2.11}, {"from_charge": "−1", "to_charge": "−2", "above_valence_edge_in_hse06_ev": 2.27, "below_conduction_edge_in_hse06_ev": -0.07, "notes_on_hse06": ["Here it lies within the conduction band."]}, {"from_charge": "−2", "to_charge": "−1", "above_valence_edge_in_hse06_ev": 0.6, "below_conduction_edge_in_hse06_ev": 1.59}], "states_in_hse06": [{"charge": "+1", "unpaired_electrons": 1, "carriers": "on or beside the defect", "lowest_of_the_charges_tried_at_fermi_levels": "below 1.12 eV", "formation_energy_in_r2scan_ev": 3.35, "correction_included_in_hse06_ev": -0.03, "bonds_of_the_added_Ni": "O at 1.82, O at 1.90, O at 1.90, O at 1.98, O at 2.01 Å", "new_bonds_between_anions": ["O36–O43 at 1.42 Å"], "atoms_with_most_spin": [{"atom": "Ni105", "spin": 1.02}], "other_minima": [{"uncorrected_energy_over_this_in_hse06_ev": 0.5, "unpaired_electrons": 3}, {"uncorrected_energy_over_this_in_hse06_ev": 0.58, "unpaired_electrons": 3}, {"uncorrected_energy_over_this_in_hse06_ev": 0.98, "unpaired_electrons": 5, "carriers": "some trapped elsewhere in the film"}, {"uncorrected_energy_over_this_in_hse06_ev": 1.79, "unpaired_electrons": 5, "carriers": "some away from the defect"}], "unpaired_electrons_tried_in_either_method": [1, 3, 5], "starts": {"HSE06": 9, "r²SCAN": 35}, "largest_force_ev_per_angstrom": 0.017, "relaxed_positions_of_atoms_that_moved_over_0.15_angstrom": {"O11": [3.59, 7.64, 1.86], "O14": [3.57, 1.76, 7.79], "O17": [3.24, 10.49, -0.09], "O21": [1.19, 2.78, 6.67], "O30": [0.45, 1.33, 10.0], "O35": [3.31, 7.86, 9.3], "O36": [1.25, -0.01, 7.62], "O38": [4.52, 7.84, 6.69], "O43": [2.39, 9.93, 7.93], "O51": [2.09, 5.67, 7.34], "O68": [6.11, 6.95, 9.4], "Sn82": [5.01, 8.31, 8.57], "Ni105": [3.35, 0.33, 9.14]}}, {"charge": "0", "unpaired_electrons": 2, "carriers": "on or beside the defect", "lowest_of_the_charges_tried_at_fermi_levels": "above 1.12 eV and below 1.62 eV", "formation_energy_in_r2scan_ev": 4.19, "bonds_of_the_added_Ni": "O at 1.98, O at 1.99, O at 2.05, O at 2.07, O at 2.10 Å", "new_bonds_between_anions": ["O36–O43 at 1.45 Å"], "atoms_with_most_spin": [{"atom": "Ni105", "spin": 1.75}], "other_minima": [{"uncorrected_energy_over_this_in_hse06_ev": 0.68, "unpaired_electrons": 4, "carriers": "some trapped elsewhere in the film"}, {"uncorrected_energy_over_this_in_hse06_ev": 1.14, "unpaired_electrons": 2}, {"uncorrected_energy_over_this_in_hse06_ev": 1.47, "unpaired_electrons": 0}], "unpaired_electrons_tried_in_either_method": [0, 2, 4], "starts": {"HSE06": 4, "r²SCAN": 29}, "largest_force_ev_per_angstrom": 0.018, "relaxed_positions_of_atoms_that_moved_over_0.15_angstrom": {"O9": [1.37, 6.46, 10.74], "O11": [3.59, 7.65, 1.9], "O14": [3.6, 1.86, 7.73], "O17": [3.21, 10.43, 0.01], "O21": [1.18, 2.78, 6.66], "O23": [4.14, 1.7, 10.28], "O30": [0.47, 1.33, 10.0], "O35": [3.33, 7.81, 9.35], "O36": [1.23, -0.07, 7.59], "O38": [4.54, 7.84, 6.69], "O43": [2.33, 9.77, 7.85], "O51": [2.08, 5.65, 7.35], "O68": [6.14, 6.96, 9.4], "Sn82": [4.99, 8.3, 8.58], "Ni105": [3.42, 0.28, 9.1]}}, {"charge": "−1", "unpaired_electrons": 3, "carriers": "on or beside the defect", "formation_energy_in_r2scan_ev": 4.6, "correction_included_in_hse06_ev": 0.22, "bonds_of_the_added_Ni": "O at 1.94, O at 1.96, O at 1.97, O at 2.03, O at 2.15, O at 2.27 Å", "atoms_with_most_spin": [{"atom": "Ni105", "spin": 2.13}, {"atom": "O17", "spin": 0.2, "from_the_added_atom_angstrom": 2.0, "bonds": "Ni at 1.97, Sn at 2.06, Sn at 2.15 Å"}, {"atom": "O36", "spin": 0.18, "from_the_added_atom_angstrom": 1.9, "bonds": "Ni at 1.94, Sn at 2.09, Sn at 2.17 Å"}, {"atom": "O23", "spin": 0.16, "from_the_added_atom_angstrom": 2.0, "bonds": "Ni at 1.96, Sn at 2.04, Sn at 2.06 Å"}], "other_minima": [{"uncorrected_energy_over_this_in_hse06_ev": 0.13, "unpaired_electrons": 1}], "unpaired_electrons_tried_in_either_method": [1, 3], "starts": {"HSE06": 2, "r²SCAN": 24}, "largest_force_ev_per_angstrom": 0.017}, {"charge": "−2", "unpaired_electrons": 2, "carriers": "on or beside the defect", "lowest_of_the_charges_tried_at_fermi_levels": "above 1.62 eV", "formation_energy_in_r2scan_ev": 5.72, "correction_included_in_hse06_ev": 0.71, "bonds_of_the_added_Ni": "O at 2.04, O at 2.06, O at 2.09, O at 2.12, O at 2.17, O at 2.32 Å", "atoms_with_most_spin": [{"atom": "Ni105", "spin": 1.76}], "unpaired_electrons_tried_in_either_method": [0, 2], "starts": {"HSE06": 1, "r²SCAN": 12}, "largest_force_ev_per_angstrom": 0.022}, {"charge": "−3", "unpaired_electrons": 1, "carriers": "some spread over the cell", "bonds_of_the_added_Ni": "O at 2.04, O at 2.06, O at 2.09, O at 2.11, O at 2.17, O at 2.34 Å", "atoms_with_most_spin": [{"atom": "Ni105", "spin": 1.76}], "other_minima": [{"uncorrected_energy_over_this_in_hse06_ev": 0.0, "unpaired_electrons": 3}], "unpaired_electrons_tried_in_either_method": [1, 3], "starts": {"HSE06": 4, "r²SCAN": 12}, "largest_force_ev_per_angstrom": 0.023}]}